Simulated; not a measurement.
{"formula": "C12H12Cl2N2O4S", "space_group": "P-1", "property": "electric field gradients and quadrupole couplings", "method": {"name": "r²SCAN+rVV10", "program": "dft", "known_error": "In our tests on 74 crystals, 83 quadrupole couplings of various elements lay typically 10% from the measured ones, and within 25% four times in five, though small ones can be far off."}, "notes": ["The gradients are for atoms at rest. Vzz is the tensor's principal value of largest size. A coupling is the size of eQVzz/h, for the isotope's tabulated quadrupole moment Q (Stone, IAEA, INDC(NDS)-0833, 2021). A site's number counts its element's sites in the structure's order.", "Our tests had no ²H, and no ¹⁴N in a molecule. Where water or a CH₃, NH₃ or NH₄ group turns, a measured coupling is an average, and can be far smaller.", "The remaining notes are on the crystal's structure and ground state.", "In a crystal of molecules, the gap in r²SCAN+rVV10 was typically 35 to 45% narrower than by G₀W₀ in our tests."], "values": {"sites": {"C1": {"Vzz_1e21_V_per_m2": -3.17, "asymmetry": 0.76}, "C2": {"Vzz_1e21_V_per_m2": 2.1, "asymmetry": 0.22}, "C3": {"Vzz_1e21_V_per_m2": 2.73, "asymmetry": 0.1}, "C4": {"Vzz_1e21_V_per_m2": 3.08, "asymmetry": 0.27}, "C5": {"Vzz_1e21_V_per_m2": -2.57, "asymmetry": 0.58}, "C6": {"Vzz_1e21_V_per_m2": 2.53, "asymmetry": 0.38}, "C7": {"Vzz_1e21_V_per_m2": 2.6, "asymmetry": 0.34}, "C8": {"Vzz_1e21_V_per_m2": -2.53, "asymmetry": 0.47}, "C9": {"Vzz_1e21_V_per_m2": 3.12, "asymmetry": 0.29}, "C10": {"Vzz_1e21_V_per_m2": 2.68, "asymmetry": 0.06}, "C11": {"Vzz_1e21_V_per_m2": 2.1, "asymmetry": 0.23}, "C12": {"Vzz_1e21_V_per_m2": -3.09, "asymmetry": 0.79}, "H1": {"Vzz_1e21_V_per_m2": 2.67, "asymmetry": 0.07, "isotope": "2H", "quadrupole_coupling_size_MHz": 0.184, "highest_NQR_line_MHz": 0.141}, "H2": {"Vzz_1e21_V_per_m2": 2.88, "asymmetry": 0.06, "isotope": "2H", "quadrupole_coupling_size_MHz": 0.199, "highest_NQR_line_MHz": 0.152}, "H3": {"Vzz_1e21_V_per_m2": 2.89, "asymmetry": 0.08, "isotope": "2H", "quadrupole_coupling_size_MHz": 0.2, "highest_NQR_line_MHz": 0.154}, "H4": {"Vzz_1e21_V_per_m2": 2.41, "asymmetry": 0.08, "isotope": "2H", "quadrupole_coupling_size_MHz": 0.167, "highest_NQR_line_MHz": 0.128}, "H5": {"Vzz_1e21_V_per_m2": 2.11, "asymmetry": 0.05, "isotope": "2H", "quadrupole_coupling_size_MHz": 0.146, "highest_NQR_line_MHz": 0.111}, "H6": {"Vzz_1e21_V_per_m2": 2.05, "asymmetry": 0.07, "isotope": "2H", "quadrupole_coupling_size_MHz": 0.142, "highest_NQR_line_MHz": 0.109}, "H7": {"Vzz_1e21_V_per_m2": 1.78, "asymmetry": 0.09, "isotope": "2H", "quadrupole_coupling_size_MHz": 0.123, "highest_NQR_line_MHz": 0.095}, "H8": {"Vzz_1e21_V_per_m2": 2.5, "asymmetry": 0.11, "isotope": "2H", "quadrupole_coupling_size_MHz": 0.173, "highest_NQR_line_MHz": 0.134}, "H9": {"Vzz_1e21_V_per_m2": 2.62, "asymmetry": 0.04, "isotope": "2H", "quadrupole_coupling_size_MHz": 0.181, "highest_NQR_line_MHz": 0.138}, "H10": {"Vzz_1e21_V_per_m2": 2.88, "asymmetry": 0.08, "isotope": "2H", "quadrupole_coupling_size_MHz": 0.199, "highest_NQR_line_MHz": 0.153}, "H11": {"Vzz_1e21_V_per_m2": 2.68, "asymmetry": 0.08, "isotope": "2H", "quadrupole_coupling_size_MHz": 0.185, "highest_NQR_line_MHz": 0.143}, "H12": {"Vzz_1e21_V_per_m2": 2.86, "asymmetry": 0.07, "isotope": "2H", "quadrupole_coupling_size_MHz": 0.198, "highest_NQR_line_MHz": 0.152}, "O1": {"Vzz_1e21_V_per_m2": 13.4, "asymmetry": 0.23, "isotope": "17O", "quadrupole_coupling_size_MHz": 8.27, "highest_NQR_line_MHz": 2.46}, "O2": {"Vzz_1e21_V_per_m2": 13.2, "asymmetry": 0.2, "isotope": "17O", "quadrupole_coupling_size_MHz": 8.19, "highest_NQR_line_MHz": 2.44}, "O3": {"Vzz_1e21_V_per_m2": 12.9, "asymmetry": 0.05, "isotope": "17O", "quadrupole_coupling_size_MHz": 7.99, "highest_NQR_line_MHz": 2.4}, "O4": {"Vzz_1e21_V_per_m2": 13.4, "asymmetry": 0.09, "isotope": "17O", "quadrupole_coupling_size_MHz": 8.3, "highest_NQR_line_MHz": 2.49}, "N1": {"Vzz_1e21_V_per_m2": 3.28, "asymmetry": 0.2, "isotope": "14N", "quadrupole_coupling_size_MHz": 1.62, "highest_NQR_line_MHz": 1.3}, "N2": {"Vzz_1e21_V_per_m2": 3.72, "asymmetry": 0.25, "isotope": "14N", "quadrupole_coupling_size_MHz": 1.84, "highest_NQR_line_MHz": 1.49}, "S": {"Vzz_1e21_V_per_m2": -1.79, "asymmetry": 0.74, "isotope": "33S", "quadrupole_coupling_size_MHz": 3.0, "highest_NQR_line_MHz": 1.63}, "Cl1": {"Vzz_1e21_V_per_m2": 36.2, "asymmetry": 0.11, "Vzz_axis": "towards a neighbouring C", "isotope": "35Cl", "quadrupole_coupling_size_MHz": 71.4, "highest_NQR_line_MHz": 35.8}, "Cl2": {"Vzz_1e21_V_per_m2": 35.9, "asymmetry": 0.11, "Vzz_axis": "towards a neighbouring C", "isotope": "35Cl", "quadrupole_coupling_size_MHz": 70.9, "highest_NQR_line_MHz": 35.5}}}, "structure": {"cell": {"a": 6.501, "b": 7.792, "c": 13.286, "alpha": 82.43, "beta": 81.41, "gamma": 88.58}, "sites": [["C", "2i", 0.0262, 0.3258, 0.2867], ["C", "2i", 0.0475, 0.2975, 0.3897], ["C", "2i", 0.0881, 0.1296, 0.6031], ["C", "2i", 0.1018, 0.1153, 0.7069], ["C", "2i", 0.1865, 0.2822, 0.2123], ["C", "2i", 0.2305, 0.2247, 0.42], ["C", "2i", 0.251, 0.2002, 0.53], ["C", "2i", 0.2768, 0.1749, 0.7395], ["C", "2i", 0.3671, 0.2076, 0.242], ["C", "2i", 0.3891, 0.1793, 0.3452], ["C", "2i", 0.4291, 0.2561, 0.563], ["C", "2i", 0.4401, 0.2456, 0.6672], ["H", "2i", 0.0265, 0.9348, 0.2356], ["H", "2i", 0.0518, 0.9131, 0.4212], ["H", "2i", 0.0764, 0.6632, 0.5538], ["H", "2i", 0.0396, 0.252, 0.0882], ["H", "2i", 0.1374, 0.4529, 0.0869], ["H", "2i", 0.1412, 0.2374, 0.8785], ["H", "2i", 0.2545, 0.0389, 0.8842], ["H", "2i", 0.3016, 0.2873, 0.0593], ["H", "2i", 0.4043, 0.2196, 0.871], ["H", "2i", 0.4453, 0.6837, 0.4923], ["H", "2i", 0.4922, 0.1758, 0.1836], ["H", "2i", 0.4686, 0.8786, 0.6323], ["O", "2i", 0.0871, 0.6687, 0.0834], ["O", "2i", 0.2108, 0.8396, 0.9225], ["O", "2i", 0.2441, 0.9504, 0.0817], ["O", "2i", 0.4576, 0.7062, 0.0308], ["N", "2i", 0.1652, 0.3192, 0.1046], ["N", "2i", 0.2744, 0.1697, 0.8486], ["S", "2i", 0.2535, 0.7946, 0.0308], ["Cl", "2i", 0.2021, 0.586, 0.7483], ["Cl", "2i", 0.3494, 0.6666, 0.2933]], "relaxed_in": "r²SCAN+rVV10", "starting_structure": "a measured one from the Crystallography Open Database"}, "ground_state": {"method": "r²SCAN+rVV10", "program": "dft", "energy_above_hull_meV_per_atom": 223, "magnetic_order": "none"}, "notes_on_the_results": {"notes": ["By Löwdin's projections, Cl1's p orbital along the axis of Vzz holds 1.26 electrons, and the two across it 1.93 each on average; Cl2's p orbital along the axis of Vzz holds 1.26 electrons, and the two across it 1.93 each on average. These counts move charge from anions to cations, so they compare only between sites with like neighbours, and to about 0.03 electron. In our tests such counts followed large changes of a gradient, but not always those of about 10%."]}, "run_times": {"this_property": ["r²SCAN+rVV10 single point with electric field gradients (66 atoms, 72 k-points): 29 s on 16 vCPUs (AMD EPYC).", "r²SCAN+rVV10 single point (66 atoms, 72 k-points): 62 s on 16 vCPUs (Intel Xeon).", "Together these used 24 vCPU-minutes."]}}